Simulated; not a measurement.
{"formula": "Cu4ZrTe4", "space_group": "I-42m", "property": "second-order optical susceptibility", "method": {"name": "r²SCAN perturbation theory to third order, for the electrons at low frequency with the ions held, on the structure from r²SCAN+rVV10", "program": "The DFT code, with our own scripts for the figures over directions", "known_error": "In our tests on CdTe, ZnGeP₂, GaAs and ZnO, whose gaps in r²SCAN are under 1.5 eV, the largest entries were 1.2, 1.2, 1.35 and 3.2 times those measured with infrared light (ZnO's by Zu et al., arXiv:2304.14532), and a smaller entry was far rougher."}, "notes": ["The response has local fields but no excitons, and keeps r²SCAN's own gap, which is about 1.3 eV on its k-mesh, though a mesh can miss the band edges.", "d is half of χ⁽²⁾, in Voigt's notation with x, y and z along a, b and c. Symmetry, and Kleinman's at low frequency, gives the entries that aren't listed, and all change sign in the inverted crystal.", "A powder's d is Kurtz and Perry's root mean square over orientations, which ignores phase matching. The largest d is a size, without its sign.", "Copper's filled 3d levels lie too high in r²SCAN, which often makes the gap far too narrow, so the electrons' response may be several times too large.", "A direction in square brackets is a lattice vector's.", "The values leave out spin–orbit coupling.", "The remaining notes are on the crystal's structure and ground state.", "r²SCAN+rVV10 puts Cu's and Ag's filled d levels too high, so such a compound's gap is typically 0.6 to 1.1 eV too narrow, and can close."], "structure": {"cell": {"a": 5.987, "c": 12.25}, "sites": [["Cu", "4c", 0, 0.5, 0], ["Cu", "4e", 0, 0, 0.2343], ["Zr", "2a", 0, 0, 0], ["Te", "8i", 0.2355, 0.2355, 0.3716]], "relaxed_in": "r²SCAN+rVV10", "starting_structure": "a calculated one from the Alexandria database"}, "values": {"powder_d_pm_per_V": 71.7, "largest_d_with_pump_and_harmonic_polarised_alike_pm_per_V": 98.0, "light_polarised_for_that_d": "along [221]", "d_pm_per_V": {"d14": -84.8}, "refractive_indices_for_light_polarised": {"across c": 3.202, "along c": 3.249}, "miller_ratio_pm_per_V": 0.088}, "ground_state": {"method": "r²SCAN+rVV10", "program": "dft", "energy_above_hull_meV_per_atom": 58, "magnetic_order": "none"}, "notes_on_the_results": {"notes": ["Miller's ratio is the powder's d over the cube of the mean linear susceptibility. The run bounds its own numerical error at 0.02 pm/V in an entry of d."]}, "run_times": {"this_property": ["r²SCAN DFPT Raman tensors and χ⁽²⁾ with their ground state (9 atoms, 4×4×4 k-mesh, 7×7×7 k-mesh for the density and further k-points of its own for the field's response): 6.8 min on 16 vCPUs (Intel Xeon)."]}}